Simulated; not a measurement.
{"formula": "Ni2Rh3", "space_group": "C2/m", "property": "plasma frequency and Fermi velocity", "method": {"name": "r²SCAN", "program": "The DFT code and BoltzTraP2 26.3.1", "known_error": "In our tests on 28 metals, its plasma frequencies missed the measured ones by 13% in the median and were mostly too high, most of all in the magnets Fe and FeSn, at 1.7 and 2.6 times the measured."}, "notes": ["BoltzTraP2 interpolated the bands from 6298 irreducible k-points. The sums over the Fermi surface are at 300 K, without spin–orbit coupling. The plasma frequency is Drude's, unscreened. All electrons are taken to have one mean free path λ, which isn't calculated. Correlations that make electrons heavier are left out.", "These are the figures of the magnetic order that is given, and can change much with that order.", "The remaining notes are on the crystal's structure and ground state.", "r²SCAN can give a metal moments that are too large, or that the real one lacks, and can choose the wrong order."], "structure": {"cell": {"a": 8.262, "b": 3.682, "c": 5.863, "beta": 134.69}, "sites": [["Ni", "4i", 0.3955, 0, 0.1952], ["Rh", "2a", 0, 0, 0], ["Rh", "4i", 0.1964, 0, 0.599]], "relaxed_in": "r²SCAN", "starting_structure": "a calculated one from the Alexandria database"}, "values": {"plasma_frequency_eV": 4.78, "rms_fermi_velocity_1e5_m_per_s": 2.93, "resistivity_times_mean_free_path_1e-16_ohm_m2": 7.26, "lowest_plasma_frequency_eV": 4.63, "highest_plasma_frequency_eV": 4.93, "resistivity_times_mean_free_path_along_best_axis_1e-16_ohm_m2": 6.94, "resistivity_times_mean_free_path_along_worst_axis_1e-16_ohm_m2": 7.6, "spin_polarisation_of_current_percent": -48}, "ground_state": {"method": "r²SCAN", "program": "dft", "energy_above_hull_meV_per_atom": 33, "magnetic_order": "ferromagnetic"}, "notes_on_the_results": {"notes": ["The plasma frequency is 4.93 eV along b, 4.76 at 14° from c and 4.63 at 14° from the normal to the bc plane, with a root mean square of 4.78.", "The resistivity times λ is 6.94 × 10⁻¹⁶ Ω m² along b, 7.27 along c and 7.60 normal to the bc plane, with a harmonic mean of 7.26.", "The mean plasma frequency is 2.44 eV for the majority spin and 4.11 eV for the minority spin, which add in squares. In these sums the two spins have 0.58 and 0.71 states per eV and atom, with root-mean-square velocities of 2.24 and 3.40 × 10⁵ m/s. With one relaxation time, the current's spin polarisation is 48%, in favour of the minority spin."]}, "run_times": {"this_property": ["r²SCAN single point with band energies, 19 runs (5 atoms, 1,296 k-points, spin-polarised): from 12 s (bands at 320 k-points) to 37 s (bands at 700 k-points) on 16 vCPUs, summing to 7.3 min.", "BoltzTraP2, band interpolation and Boltzmann transport, 3 runs (5 atoms): from 7 s (14 bands, 328 irreducible k-points) to 30 s (15 bands, 2,295 irreducible k-points) on 4 vCPUs (Intel Xeon), summing to 47 s.", "BoltzTraP2, band interpolation and Boltzmann transport (5 atoms, 15 bands, 6,298 irreducible k-points): 1.8 min on 32 vCPUs (AMD EPYC).", "Together these used 3.0 vCPU-hours."]}}